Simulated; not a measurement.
{"formula": "CaAg2TiS4", "space_group": "I-42m", "property": "band gap under pressure", "method": {"name": "r²SCAN, from cells of slightly less and more volume with the shape and atoms relaxed, at 0 K", "program": "dft", "known_error": "In our tests of r²SCAN on nine mostly stiff crystals without moments, the gap's dE/d ln V was on average 1.0 eV from the measured one and its dE/dP 7 meV per GPa, though a soft crystal's error per GPa can be many times that."}, "notes": ["The remaining notes are on the crystal's structure and ground state.", "r²SCAN puts Cu's and Ag's filled d levels too high, so such a compound's gap is typically 0.6 to 1.1 eV too narrow, and can close."], "caution": "Some of these results are doubtful; see the notes after them.", "values": {"gap_slope_with_pressure_meV_per_GPa": -52.9, "gap_slope_with_log_volume_eV": 2.55, "least_direct_gap_slope_with_log_volume_eV": -0.05, "hydrostatic_bulk_modulus_GPa": 48.3}, "structure": {"cell": {"a": 6.052, "c": 10.598}, "sites": [["Ag", "4d", 0, 0.5, 0.25], ["Ca", "2a", 0, 0, 0], ["Ti", "2b", 0, 0, 0.5], ["S", "8i", 0.218, 0.218, 0.3775]], "relaxed_in": "r²SCAN", "starting_structure": "a calculated one from the Alexandria database"}, "ground_state": {"method": "r²SCAN", "program": "dft", "energy_above_hull_meV_per_atom": 69, "band_gap_eV": 1.57, "magnetic_order": "none"}, "notes_on_the_results": {"notes": ["With 2% less and more volume (steps of 0.02 in ln V), and the shape and atoms relaxed, the pressure changes by +0.98 and −0.95 GPa, which is a bulk modulus of 48.3 GPa. Each 1% of volume changes a by 0.00% and c by 1.00%.", "The r²SCAN gap changes by −50 meV when squeezed and by +52 meV when stretched, so dE/d ln V is 2.55 eV and dE/dP is −52.9 meV per GPa.", "The least direct gap changes by +2 meV when squeezed and by 0 meV when stretched, so its dE/d ln V is −0.05 eV and its dE/dP is 1.0 meV per GPa. The two sides differ, so that slope is rough.", "A slope of under 1 eV in the volume is within the method's error, so even its sign is unsure."]}, "run_times": {"this_property": ["r²SCAN relaxation in a fixed cell, 7 runs (8 atoms, 200 k-points): from 16 s (2 steps) to 29 s (3 steps) on 4 vCPUs (AMD EPYC), summing to 2.4 min.", "r²SCAN single point with band energies, 3 runs (8 atoms, 75 k-points): from 13 s to 14 s (both of those: bands at 38 k-points) on 4 vCPUs (AMD EPYC), summing to 40 s.", "Together these used 12 vCPU-minutes."]}}